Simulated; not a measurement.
{"formula": "Ca2FeAuN", "space_group": "P4/mmm", "property": "Bader charges", "method": {"name": "r²SCAN, with Bader's analysis of the density", "program": "our DFT code", "known_error": "In our tests on over 100 crystals, our DFT code's and VASP's mean charges of an element differed by 0.01 e in the median, and by about 0.3 e at most, in perchlorates, where our DFT code's match a calculation with all the electrons."}, "notes": ["A Bader charge is not an oxidation state: in a salt it's usually smaller, and in an alloy it also counts how the atoms share the space.", "Our own script averages the atoms' charges, and gives any maximum of the density on a bond between two like atoms of a non-metal or metalloid to those atoms.", "Electrons between the atoms, as in an electride, count as an atom's unless the density has a maximum there.", "The values leave out spin–orbit coupling.", "The remaining notes are on the crystal's structure and ground state.", "r²SCAN can give a metal moments that are too large, or that the real one lacks, and can choose the wrong order.", "r²SCAN puts the magnetic metals Cr, Fe and Co too low in energy beside many of their compounds, so this crystal's energy above the hull may be too high."], "structure": {"cell": {"a": 5.023, "c": 3.654}, "sites": [["Ca", "2e", 0, 0.5, 0.5], ["Fe", "1a", 0, 0, 0], ["Au", "1c", 0.5, 0.5, 0], ["N", "1b", 0, 0, 0.5]], "relaxed_in": "r²SCAN", "starting_structure": "a calculated one from the Alexandria database"}, "values": {"mean_charges_e": {"Ca": 1.39, "Fe": 0.34, "Au": -1.43, "N": -1.69}, "mean_basin_volumes_Å3": {"Ca": 13.1, "Fe": 17.5, "Au": 33.9, "N": 14.6}}, "ground_state": {"method": "r²SCAN", "program": "our DFT code", "energy_above_hull_meV_per_atom": 52, "magnetic_order": "antiferromagnetic"}, "run_times": {"this_property": ["Our DFT code, r²SCAN single point with Bader charges (10 atoms, 8×8×8 k-mesh, spin-polarised): 14 s on 16 vCPUs (AMD EPYC)."]}}